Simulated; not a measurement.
{"formula": "PbO", "space_group": "Aem2", "property": "spin–orbit splittings at the band edges", "method": {"name": "r²SCAN with spin–orbit coupling", "program": "dft", "known_error": "In our tests on 11 semiconductors with no atom heavier than tellurium, r²SCAN's split-off energies were typically 5% under the measured ones (in Carrier and Wei, arXiv:cond-mat/0403409), while its gaps are usually too narrow, and its spin splittings have had only one test against measurement (Sakano et al., arXiv:1205.3005)."}, "notes": ["The bands, and so the gap, were made self-consistent with spin–orbit coupling, with no atom moved.", "Coordinates of k are in the reciprocal axes of the conventional cell.", "The remaining notes are on the crystal's structure and ground state.", "The gap in r²SCAN+rVV10 is typically 20 to 30% too narrow, by our tests.", "With spin–orbit coupling a gap in r²SCAN+rVV10 is usually too narrow, so it needn't be nearer the real one than the gap without."], "caution": "The crystal's structure or ground state is in some doubt; see the notes after the results.", "values": {"r²SCAN_gap_without_the_coupling_eV": 2.1, "r²SCAN_gap_with_the_coupling_eV": 1.91, "valence_top_at": "Γ", "conduction_bottom_at": "near k = (0.5, 0.38, 0.41)", "valence_spin_splitting_meV": 0, "valence_spin_splitting_coefficient_α_eV_Å": "under 0.05", "conduction_spin_splitting_meV": 170}, "measured": ["Measured on PbO (phase not stated): band gap 2.8 eV.", "Measured on PbO (phase not stated): band gap 2.0 eV.", "Measured on PbO (α-PbO litharge, tetragonal, P4/nmm): band gap 1.92 eV."], "structure": {"cell": {"a": 6.057, "b": 4.871, "c": 5.07}, "sites": [["Pb", "4c", 0.229, 0.25, 0], ["O", "4c", 0.1344, 0.25, 0.4441]], "relaxed_in": "r²SCAN+rVV10", "starting_structure": "a calculated one from the Open Quantum Materials Database"}, "ground_state": {"method": "r²SCAN+rVV10", "program": "dft", "energy_above_hull_meV_per_atom": 36, "magnetic_order": "none"}, "notes_on_the_results": {"notes": ["Without the coupling, neither edge is a threefold level that lies clear of the other bands, so no split-off energy is given.", "Spins at the valence edge: the band's two branches lie within 1 meV of each other. Near Γ they have no splitting that is linear in k, or one with a coefficient under 0.05 eV Å. The fit gives about 0.027, which is too small to be resolved here.", "Spins at the conduction edge: the band's two branches lie 168 meV apart. The edge lies 0.192 Å⁻¹ from the zone-boundary point k = (0.5, 0.5, 0.5), where time reversal makes them meet, and 547 meV lower than the band there. That is more than the splitting, so the edge has been moved by something else, and no linear coefficient describes it. Close to that point the band's branches part by 2αk, with α of 4.73 eV Å roughly along [0 1 −1], 0.54 roughly along [0 1 1], and next to nothing at right angles to both, which doesn't count as the edge's.", "The remaining notes are on the crystal's structure and ground state.", "The crystal's relaxation began in space group C2 with 4 atoms in the primitive cell, and ended within 0.03 Å of the higher symmetry of space group Aem2.", "The crystal lies 36 meV per atom above another structure of this formula, a measured one (COD 9012701) in space group P4/nmm."]}, "run_times": {"this_property": ["r²SCAN single point, 2 runs (4 atoms): 6 s (128 k-points) and 10 s (486 k-points) on 4 vCPUs (AMD EPYC).", "r²SCAN single point with band energies, 3 runs (4 atoms, 128 k-points): from 6 s (bands at 35 k-points) to 11 s (bands at 220 k-points) on 4 vCPUs (AMD EPYC), summing to 23 s.", "r²SCAN+SOC single point with band energies (4 atoms, 128 k-points, with a search for the band edges over many further k-points): 12 s on 16 vCPUs (AMD EPYC).", "Together these used 5.8 vCPU-minutes."]}}